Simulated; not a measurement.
{"formula": "HfZr2IrAu2Al3", "space_group": "Amm2", "property": "surface energy and work function", "of": {"face": "(1 0 0)", "terminations": ["Au2Al3, with HfZr2Ir at 2.06 Å beneath it as cut", "HfZr2Ir, with Au2Al3 at 2.06 Å beneath it as cut"]}, "method": {"name": "r²SCAN on a slab", "program": "dft", "known_error": "In our r²SCAN tests, work functions were 0.2 eV too low on average and up to 0.7 (37 faces of 16 crystals), and five elements' mean surface energies within 21% of measurement; compounds' are untested."}, "notes": ["The surface stress is rough: in our test on one face of a metal, it went from 0.8 to 1.9 N/m with the mesh and the thickness.", "The cut breaks 15.2 Zr–Al (3.13 to 3.16 Å), 10.2 Zr–Au (2.91 Å), 7.6 Hf–Al (3.16 Å), 7.6 Ir–Al (2.61 to 2.63 Å) and 5.1 Hf–Au (2.88 Å) bonds per nm², for the two new faces together.", "The slab's two sides differ, so its energy and stress are their means, and any pair of numbers is in the order of the terminations.", "The slab is bare and stoichiometric. A learned potential (PET-OMat) chose its cut and starting positions, from which r²SCAN relaxed it, with its middle held. A reconstruction may have been missed, and no other thickness was tried.", "The values leave out spin–orbit coupling."], "structure": {"cell": {"a": 4.117, "b": 11.634, "c": 6.768}, "sites": [["Hf", "2a", 0, 0, 0], ["Zr", "4d", 0, 0.2045, 0.3894], ["Ir", "2a", 0, 0, 0.5978], ["Au", "4e", 0.5, 0.1648, 0.093], ["Al", "2b", 0.5, 0, 0.3549], ["Al", "4e", 0.5, 0.1205, 0.7135]], "relaxed_in": "r²SCAN", "starting_structure": "a calculated one from the Open Quantum Materials Database", "slab": {"atoms": 27, "thickness_A": 12.4, "surface_cell": {"a": 6.73, "b": 6.73, "gamma": 119.6}}}, "values": {"mean_surface_energy_J_per_m2": 2.17, "work_function_eV": [4.72, 4.31], "mean_tensile_surface_stress_averaged_over_directions_N_per_m": 1.8, "outer_atoms_move_out_from_slab_middle_A": [{"Au": -0.04, "Al": -0.02}, {"Hf": -0.13, "Zr": -0.08, "Ir": -0.1}]}, "ground_state": {"method": "r²SCAN", "program": "dft", "energy_above_hull_meV_per_atom": 0, "magnetic_order": "none"}, "run_times": {"this_property": ["The learned potential PET-OMat, first guess at the structure, which DFT may not use (9 atoms): 8 s on 4 vCPUs (Intel Xeon).", "The learned potential PET-OMat, screening and relaxations of candidate slabs, 4 runs (at most 112 atoms): from 21 s (1 face) to 3.4 min (12 faces) on 16 vCPUs, summing to 5.3 min.", "r²SCAN relaxation in a fixed cell, 4 runs (27 atoms, cell with vacuum): from 77 s (36 k-points, 6 steps) to 2.2 min (54 k-points, 5 steps) on 16 vCPUs (Intel Xeon), summing to 6.3 min.", "r²SCAN single point, 7 runs: from 51 s (9 atoms, 1,344 k-points) to 2.2 min (27 atoms, 126 k-points, cell with vacuum) on 16 vCPUs (Intel Xeon), summing to 8.6 min.", "Together these used 5.4 vCPU-hours.", "These runs were for 4 cuts of its faces together."]}}